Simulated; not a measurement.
{"formula": "Ni3O(OH)4", "space_group": "P-3m1", "property": "magnetic ordering temperature, exchange couplings and magnons", "method": {"name": "r²SCAN+U+rVV10 (U = 2.4 eV on Ni) fit to collinear orders' energies, with a classical Monte Carlo", "program": "The DFT code and UppASD 6.0.2", "known_error": "On oxides and fluorides with a U it was mostly too low, and came within a quarter of the measured ordering temperature for 7 of 9 in our first test but only 1 of 11 in a second, where it gave 0.1 to 2 times the measured one, and it was far too high for a ferromagnetic iodide."}, "notes": ["These values belong to the calculated collinear order, which may well not be the real one, and another order would have others.", "The couplings are from the energies of collinear orders, with the relaxed crystal held. 29 runs were made, in cells of up to 48 atoms. The k-meshes have 80 to 363 points.", "The magnons are from linear spin-wave theory without anisotropy.", "The Curie–Weiss temperature is much rougher than an ordering temperature, and can have the wrong sign where couplings compete.", "A coupling's neighbours are the number of such pairs that an atom of its first site has, on average.", "With the same couplings, quantum spins S would have mean-field and Curie–Weiss temperatures (S + 1)/S times as large as these classical ones.", "With a U the couplings and magnons may still be too strong. Classical spins order too low, which can hide that in the temperature.", "An element's sites are numbered as they come in the structure.", "The remaining notes are on the crystal's structure and ground state.", "In our tests on oxides of divalent Mn or Ni, the gap in r²SCAN with a U was mostly too narrow, by up to 1.8 eV.", "r²SCAN+U+rVV10 can choose the wrong magnetic order, or give one to a crystal that really has none."], "caution": "Some of these results are doubtful; see the notes after them.", "values": {"neel_temperature_K": 142, "mean_field_temperature_K": 244, "curie_weiss_temperature_K": -103, "model_keeps_the_order": true, "magnon_bandwidth_meV": 68, "fastest_magnon_speed_km_per_s": 2.8, "slowest_magnon_speed_km_per_s": 0.87, "mean_spins_with_what_they_induce_μB": {"Ni1": 2.0, "Ni2": 2.0}, "chief_couplings": [{"pair": "Ni2–Ni2", "distance_Å": 2.94, "neighbours": 3, "spins": "opposed", "J_meV": 1.6}, {"pair": "Ni2–Ni2", "distance_Å": 3.07, "neighbours": 6, "spins": "parallel", "J_meV": 2.2}, {"pair": "Ni2–Ni2", "distance_Å": 4.25, "neighbours": 3, "spins": "opposed", "J_meV": -19.2}, {"pair": "Ni2–Ni2", "distance_Å": 5.32, "neighbours": 6, "spins": "parallel", "J_meV": 0.06}, {"pair": "Ni2–Ni2", "distance_Å": 6.14, "neighbours": 6, "spins": "parallel", "J_meV": -0.49}, {"pair": "Ni2–Ni2", "distance_Å": 7.47, "neighbours": 3, "spins": "opposed", "J_meV": -0.02}, {"pair": "Ni1–Ni1", "distance_Å": 3.07, "neighbours": 6, "spins": "parallel", "J_meV": 1.5}, {"pair": "Ni1–Ni1", "distance_Å": 5.32, "neighbours": 6, "spins": "parallel", "J_meV": 0.04}, {"pair": "Ni1–Ni1", "distance_Å": 6.14, "neighbours": 6, "spins": "parallel", "J_meV": -0.4}, {"pair": "Ni1–Ni2", "distance_Å": 4.94, "neighbours": 6, "spins": "opposed", "J_meV": 0.02}, {"pair": "Ni1–Ni2", "distance_Å": 5.82, "neighbours": 6, "spins": "opposed", "J_meV": 0.04}, {"pair": "Ni1–Ni2", "distance_Å": 6.58, "neighbours": 12, "spins": "opposed", "J_meV": -0.12}, {"pair": "Ni1–Ni2", "distance_Å": 7.18, "neighbours": 6, "spins": "parallel", "J_meV": -0.01}]}, "structure": {"cell": {"a": 3.071, "c": 11.572}, "sites": [["Ni", "1a", 0, 0, 0], ["Ni", "2d", "1/3", "2/3", 0.3986], ["O", "1b", 0, 0, 0.5], ["O", "2d", "1/3", "2/3", 0.0892], ["O", "2d", "1/3", "2/3", 0.6896], ["H", "2d", "1/3", "2/3", 0.1723], ["H", "2d", "1/3", "2/3", 0.7729]], "relaxed_in": "r²SCAN+U+rVV10 (U = 2.4 eV on Ni)", "starting_structure": "a calculated one from the Open Quantum Materials Database"}, "ground_state": {"method": "r²SCAN+U+rVV10", "program": "dft", "energy_above_hull_meV_per_atom": 17, "magnetic_order": "antiferromagnetic", "kind_of_order_is_decided_in_this_method": false}, "notes_on_the_results": {"notes": ["They are fitted to E = −Σ J e·e over pairs of unit vectors, so a positive J favours parallel spins. There are 15 couplings, out to 7.5 Å, which take in those of longer bonds. Of the couplings, 2 are too small to tell from none, and taken as none. The fit misses the energies by 0.01 meV per spin, where those energies span 46 meV per spin.", "All of one atom's couplings add up to: Ni1 +7.81, Ni2 +63.7 meV. In such a sum each counts as positive where it favours this order. In the model, parallel spins lie 36 meV per spin above this order, with the structure held.", "In the model this order is stable against every small turn, so no spiral, canting or other order lies lower.", "Near its ordering temperature its more weakly coupled spins have lost most of their order, which loosens the ties among the rest. So that temperature is from a second Monte Carlo, on a larger sample that is shaped for the stiffness left there. It is only an estimate, and may be the temperature at which the order spreads across one of that sample's layers. In one direction its order has next to no stiffness, since its layers or chains are hardly coupled or since couplings cancel, and a lone layer or chain of such spins never quite orders. So the Monte Carlo's figure is only an estimate: the temperature at which the order spreads across the finite sample that was simulated, or across one of its layers. Whether and where the real crystal orders would depend on its anisotropy and on quantum fluctuations, which are left out.", "The remaining notes are on the crystal's structure and ground state.", "The magnetic order is undecided, since the lowest states are too close to rank with confidence.", "The gap depends on the order: in r²SCAN+U+rVV10 and on the same k-points, another state, with a net moment of 2.0 μB per formula unit, has a gap that is 0.07 eV narrower."]}, "run_times": {"this_property": ["r²SCAN+U+rVV10 single point, 27 runs (spin-polarised): from 9 s (12 atoms, 363 k-points) to 6.6 min (36 atoms, 147 k-points) on 4 vCPUs (Intel Xeon), summing to 47 min.", "r²SCAN+U+rVV10 single point, 2 runs (48 atoms, 80 k-points, spin-polarised): 70 to 93 s each on 16 vCPUs (Intel Xeon).", "UppASD, classical Heisenberg Monte Carlo temperature scan with the model's ground state and spin waves (6 spins and 132 couplings per cell, supercells of some thousands of spins): 56 s on 16 vCPUs (AMD EPYC).", "UppASD, classical Heisenberg Monte Carlo temperature scan on a larger sample (a supercell of some tens of thousands of spins): 4.2 min on 16 vCPUs (AMD EPYC).", "Together these used 5.2 vCPU-hours."]}}